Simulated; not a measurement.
{"formula": "NbSe2", "space_group": "R3m", "property": "dilute substitutional solute", "of": {"solute": "Ta"}, "method": {"name": "r²SCAN+rVV10 supercell, relaxed in a fixed cell and corrected for its strain", "program": "dft", "known_error": "In pure non-magnetic metals, plain r²SCAN missed 22 measured heats of solution by 0.13 eV on average and up to 0.5, 32 changes of volume by 0.6 Å³ and up to 3.8, with transition metals' the worst, and 18 bindings with a vacancy by 0.07 eV and up to 0.2, and all three heats at saturation were 0.3 to 0.7 eV too high; no compound was checked; no magnet was checked in this functional."}, "notes": ["One atom of Ta took the place of one of Nb or Se in a ferromagnetic supercell of 48 atoms that repeats every 10.3 Å, and the atoms were relaxed in the fixed cell. Each of three unlike sites was calculated.", "An element's sites are numbered in the order in which the structure lists them.", "The remaining notes are on the crystal's structure and ground state.", "r²SCAN+rVV10 can give a metal moments that are too large, or that the real one lacks, and can choose the wrong order."], "caution": "The crystal's structure or ground state is in some doubt; see the notes after the results.", "structure": {"cell": {"a": 3.473, "c": 19.38}, "sites": [["Nb", "3a", 0, 0, 0], ["Se", "3a", 0, 0, 0.2474], ["Se", "3a", 0, 0, 0.4196]], "relaxed_in": "r²SCAN+rVV10", "starting_structure": "a measured one from the Crystallography Open Database"}, "values": {"replaces": "Nb", "heat_of_solution_from_its_element_eV": -2.47, "chemical_potential_of_the_replaced_atom_for_that_heat_from_its_element_eV": -2.66, "heat_of_solution_at_saturation_eV": 0.02, "change_of_volume_Å3_per_solute_atom": 0.3, "solute_moment_μB": 0.4}, "ground_state": {"method": "r²SCAN+rVV10", "program": "dft", "energy_above_hull_meV_per_atom": 0, "magnetic_order": "ferromagnetic", "kind_of_order_is_decided_in_this_method": false}, "notes_on_the_results": {"notes": ["Its heat of solution on Nb is −2.47 eV, counted from bcc Ta (space group Im-3m), so dissolving it gives off heat. That is for the growth of the host that favours the solute most, with a chemical potential, counted from the element at 0 K, of −2.66 eV for Nb, in equilibrium with solid NbSe₃ from the Materials Project. The heat would be 1.66 eV on Se1 and 1.75 eV on Se2, in the growth that favours each. So those differences needn't be site preferences. The Ta prefers the site of Nb to that of Se1 by 4.65 eV where the host is grown poorest in Nb, and the site of Nb to that of Se1 by 3.07 eV where it is poorest in Se. At saturation the heat on Nb is 0.02 eV, with chemical potentials, counted from the elements at 0 K, of −1.43 eV for Ta and −1.61 eV for Nb, in equilibrium with solid TaNb₃Se₈ (structure by analogy). That heat depends on how stable solid TaNb₃Se₈ really is, for which only a predicted structure was used. With little or no cost even then, it may dissolve far beyond the dilute limit, or form a compound that isn't listed.", "With the Ta on Nb, relaxing moves the nearest atoms: 6 Se by 0.01 Å inwards. The Ta stays on the site, and as nearest neighbours has 6 Se at 2.60 Å. By the cell's stress and the host's bulk modulus, each atom of Ta would swell the crystal by 0.3 Å³, or 1% of a mean atom's volume. The Ta has a moment of 0.37 μB, along the host's. It changes the crystal's net moment by −0.06 μB.", "With the Ta on Se1 or Se2, a check fails. It changes the moments of atoms over 5.1 Å away by up to 0.5 μB, so the supercell has left the crystal's magnetic state. That bears only on a much dearer site's figure.", "No site between the atoms was calculated. Each cell was relaxed again after the Ta had been pushed 0.3 Å off its place, so that no symmetry could hold it. That lowered the cell's energy by 1.77 eV for the lone Ta on Se1 and 1.58 eV for the lone Ta on Se2, and the results above are for those forms. A lower form may still have been missed. Zero-point motion and the entropy of vibrations are left out.", "The remaining notes are on the crystal's structure and ground state.", "The magnetic order is undecided, since the lowest states are too close to rank with confidence.", "The gap depends on the order: in r²SCAN+rVV10 and on the same k-points, another state, with opposed spins and no net moment, has a gap of 0.26 eV."]}, "run_times": {"this_property": ["Choice of a supercell: 4 s on 16 vCPUs (AMD EPYC).", "r²SCAN+rVV10 single point (3 atoms, 2,800 k-points, spin-polarised): 36 s on 16 vCPUs (AMD EPYC).", "r²SCAN+rVV10 single point, 17 runs (spin-polarised): from 40 s (48 atoms, 3×3×3 k-mesh) to 14 min (48 atoms, 175 k-points) on 16 vCPUs, summing to 48 min.", "r²SCAN+rVV10 relaxation in a fixed cell, 12 runs (48 atoms, 3×3×3 k-mesh, spin-polarised): from 43 s (4 steps) to 27 min (29 steps) on 16 vCPUs (AMD EPYC), summing to 83 min.", "Together these used 35 vCPU-hours.", "Its runs, timed or not, include those on the perfect crystal, but not any shared ones behind its elements' energies and its competing phases."]}}